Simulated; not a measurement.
{"formula": "Sb4Se3S3", "space_group": "Pmc2_1", "property": "point defect", "of": {"defect": "Se vacancy", "site": ["Se", "2a", 0, 0.049, 0.6869]}, "method": {"name": "r²SCAN+rVV10 supercell at one k-point, searched from several starting structures in PBEsol, corrected for its size, and set against HSE06's band edges", "program": "VASP 6.6.1, with our DFT code for the band edges and the permittivity, and pydefect 0.10.1 for the correction", "known_error": "Seven anion vacancies' levels were 0.6 eV from measured ones on average; formation energies were 0.5 eV off for Schottky and Frenkel pairs, nearly all in halides, and a like calculation of neutral oxygen vacancies was 0.8 eV off."}, "notes": ["Charges from +2 to 0 were calculated, in a supercell of 60 atoms whose images lie 11.4 Å apart. There, at one mean-value k-point, away from Γ, VASP relaxed nine defect structures with PBEsol, and then, with r²SCAN+rVV10, the best at each charge that the defect held. A relaxation stops, often at its first step in the second functional, once it is predicted to gain under 4 meV more in the first or 8 meV in the second, and that gain is counted. One that runs out of steps may have up to 50 meV left. The size correction (after Kumagai and Oba) uses a static permittivity of 12 to 130 by axis. Of three sites it is on the one that is lowest at a charge of +2, by 0.42 and 0.48 eV in PBEsol. Its other charges were started only there, and on another site its levels may differ.", "The remaining notes are on the crystal's structure and ground state.", "Without spin–orbit coupling, a narrow gap in r²SCAN+rVV10 of a compound of Sb, Te, Hg or Tl can be too wide as well as too narrow."], "caution": "Some of these results are doubtful; see the notes after them.", "structure": {"cell": {"a": 3.913, "b": 11.407, "c": 11.611}, "sites": [["Sb", "2a", 0, 0.0885, 0], ["Sb", "2a", 0, 0.2937, 0.3222], ["Sb", "2b", 0.5, 0.2098, 0.6225], ["Sb", "2b", 0.5, 0.4212, 0.9395], ["Se", "2a", 0, 0.049, 0.6869], ["Se", "2a", 0, 0.3815, 0.5285], ["Se", "2b", 0.5, 0.1233, 0.4152], ["S", "2a", 0, 0.3099, 0.8472], ["S", "2b", 0.5, 0.1968, 0.0932], ["S", "2b", 0.5, 0.4454, 0.2651]], "relaxed_in": "r²SCAN+rVV10", "starting_structure": "a calculated one from the Materials Project"}, "values": {"host_band_gap_eV": 1.49, "stable_charges": [2, 0], "further_charges_may_be_stable": true, "transition_levels": [{"charges": "+2/0", "above_valence_band_eV": 1.0, "below_conduction_band_eV": 0.49}], "formation_energy_with_fermi_level_at_valence_band_top_eV": {"+2": -0.83, "+1": 0.43, "0": 1.17}, "formation_energy_with_fermi_level_in_mid_gap_eV": 0.66, "growth_for_these_energies": {"favours_the_defect": "most", "chemical_potentials_from_elements_at_0_K_eV": {"Se": -0.48}, "in_equilibrium_with": ["the phases into which the crystal would decompose, in its place", "elemental Sb", "solid Sb₂Se₃ from the Materials Project"]}, "opposite_growth": {"chemical_potentials_from_elements_at_0_K_eV": {"Se": -0.01}, "in_equilibrium_with": ["the phases into which the crystal would decompose, in its place", "solid Sb₂Se₃ from the Materials Project", "solid SbSe₂ (structure by analogy)"], "adds_to_formation_energy_eV": 0.47}, "capture_of_a_carrier": {"charge_before": 1, "captures": "electron", "zero_phonon_line_eV": 0.75, "relaxation_energy_eV": 0.63, "mean_phonon_energy_meV": 10, "huang_rhys_factor": 65.1, "classical_barrier_to_nonradiative_capture_eV": 0.01, "emission_peak_if_radiative_eV": null, "emission_width_at_300_K_eV": null}}, "ground_state": {"method": "r²SCAN+rVV10", "program": "our DFT code", "energy_above_hull_meV_per_atom": 7, "magnetic_order": "none"}, "notes_on_the_results": {"notes": ["Aligned by the mean electrostatic potential, HSE06's valence-band top lies 0.21 eV below r²SCAN+rVV10's, and its conduction-band bottom 0.15 eV above r²SCAN+rVV10's, whose gap is 1.13 eV with the supercell's settings. These values leave out spin–orbit coupling, which narrows the ground state's gap by 0.05 eV. Unless it is said below, a deep level stays put while those edges move, so its depth changes by that edge's shift.", "The level (+2/0) takes more than one electron at once (negative U), and there the charge +1 lies 0.26 eV higher.", "At a charge of +2, its 3 nearest Sb (at first 2.68 to 2.78 Å away) move by 0.2 to 0.6 Å outwards. At a charge of 0, its 3 nearest Sb (at first 2.68 to 2.78 Å away) move by up to 0.3 Å outwards and 0.6 Å inwards.", "These energies put the crystal 7 meV per atom above its competing phases of other formulas, which is within the functional's error, so it is taken as level with them, which narrows the chemical potentials' range or fixes them.", "At a charge of +1 the defect can capture an electron from the conduction-band bottom, which frees 0.75 eV. The atoms then move, by 13.3 amu^½ Å in mass-weighted distance, and give 0.63 eV to phonons, so the emission peaks at 0.12 eV. Of that relaxation, 0.09 eV is the correction for the cell's size, mostly for the ions' polarisation beyond it. The motion and its forces are only those within the cell. By the forces that set off that motion, the phonons' mean energy is 10 meV, and so the Huang–Rhys factor is 65. That makes the band 0.18 eV wide at half its height in the cold, and 0.43 eV at 300 K. The two states' parabolas cross 0.01 eV up, which is the classical barrier to capture without light. Any error in HSE06's gap passes into these energies. This capture is at the level (+1/0), 0.74 eV above the valence-band top and 0.75 eV below the conduction-band bottom. That isn't among the levels above, since the state at a charge of +1 misses being stable by 0.26 eV where it comes nearest. In that state, with one unpaired electron and 41% of the atoms' spin on one Sb, its 3 nearest Sb (at first 2.68 to 2.78 Å away) move by up to 0.5 Å outwards and 0.3 Å inwards. Stiff modes rule the phonons' mean energy, so the Huang–Rhys factor is a lower bound. By these energies so much of what the capture frees goes to phonons that it would hardly give light, so its peak and width are only for information. In our tests in GaN, this method's emission peaks were 0.15 to 0.9 eV too low.", "No run was made at a negative charge, since the search stops where PBEsol shows no level of the defect's own for more electrons, so such a state isn't ruled out.", "A separate search, for the crystal's doping limits, found this defect lower, with a formation energy at the valence-band top of 2.43 eV at a charge of −1 and 3.22 eV at −2, though perhaps on another site. So a stable charge or a level may be missing or wrong here.", "With the Fermi level less than 0.42 eV above the valence-band top its energy is below zero, so it would form until it had pushed the Fermi level back."]}, "run_times": {"this_property": ["Our DFT code, r²SCAN single point, 2 runs (20 atoms): 11 s (20 k-points) and 1.7 min (90 k-points) on 4 vCPUs.", "Our DFT code, r²SCAN single point with band energies, 3 runs (20 atoms): from 8 s (48 k-points, bands at 4 k-points) to 37 s (20 k-points, bands at 60 k-points) on 16 vCPUs, summing to 73 s.", "Our DFT code, r²SCAN single point with band energies (20 atoms, 20 k-points, bands at 13 k-points): 23 s on 4 vCPUs (AMD EPYC 9R45).", "Our DFT code, HSE06 single point with band energies (20 atoms, 32 k-points, bands at 2 k-points): 2.9 min on 32 vCPUs (AMD EPYC).", "Our DFT code, r²SCAN DFPT Γ-point phonons, permittivity and Born charges with their ground state (20 atoms, 40 k-points, 160-point k-mesh for the density and further k-points of its own for the field's response): 13 s on one H100 GPU.", "Our DFT code, r²SCAN DFPT Γ-point phonons with their ground state (20 atoms, 162 k-points): 4.8 min on 16 vCPUs (AMD EPYC).", "pydefect, finite-size charge corrections, 12 runs: 2 to 4 s each on 4 vCPUs, summing to 37 s.", "Its runs, timed or not, include those on the perfect crystal, and any on an element, but not those behind its hull of competing phases."]}}